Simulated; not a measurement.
{"formula": "In3HfF7", "space_group": "Cm", "property": "large polarons", "method": {"name": "r²SCAN, by Fröhlich's model and Feynman's solution of it, from the band masses, the Born charges and the vibrations at Γ", "program": "dft", "known_error": "In our tests on six simple semiconductors and halides, the electrons' coupling lay within 20% of the value that follows from measurements in five (listed by Devreese, arXiv:cond-mat/0004497) and was half of it in CuCl (whose measured phonon we took from memory), and holes, edges of d or f bands and compounds of Pb, Bi or Po weren't tested."}, "notes": ["Spin–orbit coupling is left out. Where an edge is made of the levels of In or Hf, other than s levels, it can change that carrier's mass severalfold, and the other values change with the mass.", "Masses are in electron masses, at the polar phonons' energy from each band edge, and α is the Fröhlich coupling. The model leaves out short-range forces, which can trap a carrier whatever its α.", "Here k is in the reciprocal vectors of the cell that is given.", "The remaining notes are on the crystal's structure and ground state.", "The gap of a halide in r²SCAN is typically 25 to 35% too narrow, by our tests."], "caution": "Some of these results are doubtful; see the notes after them.", "structure": {"cell": {"a": 8.403, "b": 8.125, "c": 7.126, "beta": 115.85}, "sites": [["In", "2a", 0, 0, 0], ["In", "4b", 0.0186, 0.2328, 0.5339], ["Hf", "2a", 0.5447, 0, 0.1023], ["F", "2a", 0.018, 0, 0.3307], ["F", "2a", 0.4137, 0, 0.2831], ["F", "2a", 0.6963, 0, 0.9519], ["F", "4b", 0.197, 0.3234, 0.3047], ["F", "4b", 0.3905, 0.1781, 0.9299]], "relaxed_in": "r²SCAN", "starting_structure": "a calculated one from the Alexandria database"}, "values": {"electron_frohlich_coupling": null, "electron_polaron_binding_meV": null, "electron_polaron_mass_m_e": null, "hole_frohlich_coupling": null, "hole_polaron_binding_meV": null, "hole_polaron_mass_m_e": null, "mean_longitudinal_polar_phonon_meV": null}, "ground_state": {"method": "r²SCAN", "program": "dft", "energy_above_hull_meV_per_atom": 56, "magnetic_order": "none"}, "notes_on_the_results": {"notes": ["A vibration at Γ is imaginary, at 50i cm⁻¹, so the crystal would distort. That vibration's kinetic energy is 96% F.", "ε∞ is 3.43. What follows is for the undistorted crystal, and leaves out any vibration that stays imaginary with the long wave's own field. By the others, 1/ε∞ − 1/ε₀, as a mean over directions, is 0.244. The longitudinal polar modes that screen most lie between 9 and 64 meV. One mean stands for them only roughly. Of all this, only ε∞ counts as a value.", "Electrons, at a point near k = (0.94, 0, −0.35): the conductivity mass is 0.81, and α uses ⟨√m⟩² = 0.88. Summed over the polar modes, α is 5.44, and with a mean phonon of 27 meV the length √(ħ/2mω) is 12.7 Å. The polaron is bound by 159 meV, and its mass is 5.8. With the band's anisotropy, the coupling is taken to add to the polaron's mass as α = 6.05 would in a round band. By direction and band, the masses run from about 0.52 to 1.8 or more, so one mass stands for them only roughly. The polaron's mass is unsure, since at so strong a coupling it rises steeply with any error in α, and the carrier may trap itself. None of these numbers for the electrons counts as a value, since the crystal would distort.", "Holes, at the zone-boundary point k = (0.5, 0.5, 0): the conductivity mass is 1.2, and α uses ⟨√m⟩² = 1.7. Summed over the polar modes, α is 7.77, and with a mean phonon of 26 meV the length √(ħ/2mω) is 9.3 Å. The polaron is bound by 246 meV, and its mass is 170. With the band's anisotropy, the coupling is taken to add to the polaron's mass as α = 10.42 would in a round band. By direction and band, the masses run from about 0.56 to 17 or more, so one mass stands for them only roughly. The polaron's binding and mass are unsure, since so strongly coupled a carrier may well trap itself and hop, which a large polaron's model doesn't describe. None of these numbers for the holes counts as a value, since the crystal would distort.", "The remaining notes are on the crystal's structure and ground state.", "The crystal's relaxation moved far from the starting structure."]}, "run_times": {"this_property": ["r²SCAN DFPT Γ-point phonons, permittivity and Born charges with their ground state (11 atoms, 45 k-points, further k-points of its own for the field's response): 32 s on 16 vCPUs (AMD EPYC).", "r²SCAN single point with band energies, 2 runs (11 atoms, 45 k-points): 22 s (bands at 197 k-points) and 33 s (bands at 189 k-points) on 16 vCPUs.", "r²SCAN single point with band energies, 3 runs (11 atoms, 45 k-points): from 7 s (bands at 1 k-point) to 12 s (bands at 15 k-points) on 4 vCPUs (AMD EPYC), summing to 27 s.", "Together these used 25 vCPU-minutes."]}}